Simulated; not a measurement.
{"formula": "BaAg2MgV2O8", "space_group": "P-3", "property": "point defect", "of": {"defect": "K on Ba's site"}, "method": {"name": "r²SCAN supercell at one k-point, searched from several starting structures in PBEsol, relaxed in VASP, given its energies by single points in our DFT code, corrected for its size, and set against HSE06's band edges", "program": "VASP 6.6.1 for the supercells' structures, with our DFT code for their energies, our DFT code for the band edges and the permittivity, and pydefect 0.10.1 for the correction", "known_error": "Twenty-four acceptors' levels were 0.26 eV from measured ones on average, and mostly too deep, and localised holes were up to 0.8 eV too deep; formation energies were 0.5 eV off for Schottky and Frenkel pairs, nearly all in halides, and a like calculation of neutral oxygen vacancies was 0.8 eV off. All those tests but the oxygen vacancies' had VASP's energies for the supercells, and not our DFT code's. The cells weren't relaxed again in our DFT code, which would usually change the energies only slightly. A capture's relaxation and emission peak are more sensitive to that."}, "notes": ["Charges from +1 to −1 were calculated, in a supercell of 84 atoms whose images lie 9.5 Å apart. There, at one mean-value k-point, away from Γ, VASP relaxed eight defect structures with PBEsol, and then, with r²SCAN, the best at each charge that the defect held. A relaxation stops, often at its first step in the second functional, once it is predicted to gain under 4 meV more in the first or 8 meV in the second, and that gain is counted. One that runs out of steps may have up to 50 meV left. The size correction (after Kumagai and Oba) uses a static permittivity of 10.4 to 16.7 by axis.", "Only the nearest neighbours are listed, so longer bonds may be left out. In such a compound of V, HSE06's gap may be too wide as well as too narrow, and the levels' depths err with it. The edges' error also passes into the formation energies of charged states, and of those with a shallow or localised carrier.", "The remaining notes are on the crystal's structure and ground state.", "r²SCAN puts Cu's and Ag's filled d levels too high, so such a compound's gap is typically 0.8 to 1.5 eV too narrow, and can close."], "caution": "Some of these results are doubtful; see the notes after them.", "structure": {"cell": {"a": 5.509, "c": 7.215}, "sites": [["Ag", "2d", "1/3", "2/3", 0.3175], ["Ba", "1a", 0, 0, 0], ["Mg", "1b", 0, 0, 0.5], ["V", "2d", "1/3", "2/3", 0.7489], ["O", "2d", "1/3", "2/3", 0.9815], ["O", "6g", 0.0897, 0.3331, 0.6757]], "relaxed_in": "r²SCAN", "starting_structure": "a calculated one from the Materials Cloud three-dimensional crystals database, as copied in the data set Massive Atomic Diversity"}, "values": {"host_band_gap_eV": 4.42, "stable_charges": [0, -1], "further_charges_may_be_stable": true, "transition_levels": [{"charges": "0/-1", "above_valence_band_eV": 0.91, "below_conduction_band_eV": 3.51, "kind": "hole localised at the defect"}], "formation_energy_with_fermi_level_at_valence_band_top_eV": {"0": 1.07, "-1": 1.99}, "formation_energy_with_fermi_level_in_mid_gap_eV": -0.23, "growth_for_these_energies": {"chemical_potentials_from_elements_at_0_K_eV": {"K": -3.57, "Ba": -7.05}, "in_equilibrium_with": ["elemental Ag", "solid BaMg₂V₂O₈ from the Materials Project", "solid Ba₂V₂O₇ from the Materials Project", "solid Mg₂V₂O₇ from the Materials Project", "solid K₂MgV₄O₁₂ (structure by analogy)"]}, "unpaired_electrons": {"0": 1, "-1": 0}, "capture_of_a_carrier": {"charge_before": 0, "captures": "electron", "zero_phonon_line_eV": 3.51, "relaxation_energy_eV": 1.04, "mean_phonon_energy_meV": 52, "huang_rhys_factor": null, "classical_barrier_to_nonradiative_capture_eV": 1.47, "emission_peak_if_radiative_eV": 2.47, "emission_width_at_300_K_eV": 0.63}}, "ground_state": {"method": "r²SCAN", "program": "our DFT code", "energy_above_hull_meV_per_atom": 0, "magnetic_order": "none"}, "notes_on_the_results": {"notes": ["Aligned by the mean electrostatic potential, HSE06's valence-band top lies 0.80 eV below r²SCAN's, and its conduction-band bottom 0.43 eV above r²SCAN's, whose gap is 3.20 eV with the supercell's settings. Unless it is said below, a deep level stays put while those edges move, so its depth changes by that edge's shift.", "The formation energies and levels are from single points in our DFT code with r²SCAN, at the same k-point, on the structures that VASP relaxed: the perfect cell's and the defect's at charges of +1, 0 and −1, and also as the trapped hole distorts it. The elements' energies are our DFT code's too, as the chemical potentials are. The structures, the spins, the orbitals that decide which states count and the relaxation that follows a capture are VASP's. So are r²SCAN's own gap and band edges above, and the energy by which the perfect crystal traps a carrier, which therefore compares only roughly with the energies here.", "At the level (0/−1) the hole is localised on a single Ag (one with 4 O neighbours). Its energy is taken from the orbital that it empties, in the distorted cell with that orbital filled, since r²SCAN would spread it out, and moves with the valence-band top from r²SCAN to HSE06. It isn't known whether the defect can turn positive, since no starting structure put a second hole into the first one's distortion.", "At a charge of −1, it has 12 O at 2.95 to 3.28 Å, where Ba had 12 O at 2.86 to 3.18 Å. At a charge of 0 the defect has the localised hole. 57% of its orbital is on one Ag, with 6% on one O nearby. The Ag's 4 bonds to O, of 2.29 to 2.38 Å, change by between −0.18 and +0.28 Å. The Ag moves 0.36 Å relative to those neighbours. Farther out, one O at 3.14 Å moves most, by 0.68 Å inwards.", "By these energies the crystal can't form from O₂ at 1000 K and 1 bar (−1.10 eV for O), so the growth that needs the least of that gas is taken, whether or not it is the best.", "At a charge of 0 the defect can capture an electron from the conduction-band bottom, which frees 3.51 eV. The atoms then move, by 7.7 amu^½ Å in mass-weighted distance, and give 1.04 eV to phonons, so the emission peaks at 2.47 eV. Of that relaxation, 0.29 eV is the correction for the cell's size, mostly for the ions' polarisation beyond it. The motion and its forces are only those within the cell. By the forces that set off that motion, the phonons' mean energy is 52 meV, and so the Huang–Rhys factor is 20. That makes the band 0.55 eV wide at half its height in the cold, and 0.63 eV at 300 K. The two states' parabolas cross 1.5 eV up, which is the classical barrier to capture without light. Any error in HSE06's gap passes into these energies. Stiff modes rule the phonons' mean energy, and far softer ones the atoms' motion, so that Huang–Rhys factor can't be trusted. The electron is taken from its band's edge, though by this method it first traps itself in this crystal, by 0.70 eV, which would lower the zero-phonon line by as much. In our tests in GaN, this method's emission peaks were 0.15 to 0.9 eV too low.", "By this method a hole also traps itself in the perfect crystal, by 0.67 eV, so no more than the rest of its depth binds it to the defect.", "With the Fermi level less than 2.44 eV below the conduction-band bottom its energy is below zero, so it would form until it had pushed the Fermi level back."]}, "run_times": {"this_property": ["Our DFT code, r²SCAN single point (14 atoms, 4×4×4 k-mesh): 8 s on 4 vCPUs (AMD EPYC).", "Our DFT code, HSE06 single point with band energies (14 atoms, 24 k-points, bands at 2 k-points): 29 s on 16 vCPUs (AMD EPYC).", "Our DFT code, r²SCAN single point with band energies (14 atoms, 108 k-points, bands at 4 k-points): 10 s on 4 vCPUs (AMD EPYC).", "Our DFT code, r²SCAN DFPT Γ-point phonons, permittivity and Born charges with their ground state (14 atoms, 4×4×4 k-mesh, further k-points of its own for the field's response): 22 s on 16 vCPUs (AMD EPYC).", "Our DFT code, r²SCAN DFPT Γ-point phonons with their ground state (14 atoms, 192 k-points): 46 s on 16 vCPUs (AMD EPYC).", "pydefect, finite-size charge corrections, 18 runs: 2 to 5 s each on 4 vCPUs (AMD EPYC), summing to 49 s.", "Our DFT code, r²SCAN single point, 5 runs (84 atoms, 1 k-point): from 30 s (charged cell) to 77 s (spin-polarised) on 4 vCPUs (Intel Xeon), summing to 4.2 min.", "Our DFT code, r²SCAN single point with band energies (14 atoms, 108 k-points, bands at 16 k-points): 12 s on 4 vCPUs (Intel Xeon).", "Its runs, timed or not, include those on the perfect crystal, and any on an element, but not those behind its hull of competing phases."]}}